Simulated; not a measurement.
{"formula": "TiCl3", "space_group": "C2/c", "property": "a calculation that gave no result", "of": {"calculation": "magnetocrystalline anisotropy", "settings": {"functional": "r2SCAN", "self-consistent": false}}, "method": {"name": "magnetocrystalline anisotropy, for the crystal as relaxed in r²SCAN+U+rVV10 (U = 1.4 eV on Ti)", "program": "dft"}, "notes": ["The remaining notes are on the crystal's structure and ground state.", "In our tests on five chlorides and bromides, the gap in r²SCAN with a U was up to 1.5 eV too narrow.", "r²SCAN+U+rVV10 can choose the wrong magnetic order, or give one to a crystal that really has none.", "A U can give moments to a compound with one d electron that really has none, as it does the metal SrVO₃, and VO₂, whose ions really pair."], "caution": "The crystal's structure or ground state is in some doubt; see the notes after the results.", "structure": {"cell": {"a": 6.11, "b": 10.896, "c": 11.623, "beta": 90.52}, "sites": [["Ti", "4e", 0, 0.0054, 0.25], ["Ti", "4e", 0, 0.3287, 0.25], ["Cl", "8f", 0.1484, 0.1672, 0.1302], ["Cl", "8f", 0.1815, 0.156, 0.6311], ["Cl", "8f", 0.1811, 0.5099, 0.6313]], "relaxed_in": "r²SCAN+U+rVV10 (U = 1.4 eV on Ti)", "starting_structure": "a measured one from the Crystallography Open Database"}, "ground_state": {"method": "r²SCAN+U+rVV10", "program": "dft", "energy_above_hull_meV_per_atom": 0, "magnetic_order": "antiferromagnetic"}, "notes_on_the_results": {"notes": ["The anisotropy is not settled, since second variation couldn't be solved, and self-consistent runs alone aren't made for an order of so low a symmetry. The finest k-mesh has 12 points, with a smearing of 0.05 eV.", "The remaining notes are on the crystal's structure and ground state.", "In its magnetic order, a distortion shifts atoms by up to 0.01 Å, which is averaged out in the structure that is given."]}, "run_times": {"this_calculation": ["r²SCAN single point with force-theorem magnetic anisotropy, stopped by an error (64 atoms, 8 k-points, spin-polarised): 9.0 min on 16 vCPUs (AMD EPYC).", "r²SCAN single point, 2 runs (64 atoms, spin-polarised): 3.8 min (8 k-points) and 4.2 min (12 k-points) on 16 vCPUs (AMD EPYC).", "pymatgen, Ewald sums of magnetic dipoles: 1 s on 4 vCPUs (Intel Xeon).", "Together these used 4.5 vCPU-hours."]}}